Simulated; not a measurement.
{"formula": "SrPdPtP", "space_group": "Imm2", "property": "Bader charges", "method": {"name": "r²SCAN, with Bader's analysis of the density", "program": "our DFT code", "known_error": "In our tests on over 100 crystals, our DFT code's and VASP's mean charges of an element differed by 0.01 e in the median, and by about 0.3 e at most, in perchlorates, where our DFT code's match a calculation with all the electrons."}, "notes": ["A Bader charge is not an oxidation state: in a salt it's usually smaller, and in an alloy it also counts how the atoms share the space.", "Our own script averages the atoms' charges, and gives any maximum of the density on a bond between two like atoms of a non-metal or metalloid to those atoms.", "Electrons between the atoms, as in an electride, count as an atom's unless the density has a maximum there.", "The values leave out spin–orbit coupling."], "values": {"mean_charges_e": {"Sr": 1.44, "Pd": -0.39, "Pt": -0.79, "P": -0.26}, "mean_basin_volumes_Å3": {"Sr": 17.6, "Pd": 23.1, "Pt": 26.6, "P": 16.8}}, "structure": {"cell": {"a": 4.148, "b": 4.303, "c": 9.42}, "sites": [["Sr", "2a", 0, 0, 0], ["Pd", "2a", 0, 0, 0.3488], ["Pt", "2a", 0, 0, 0.6446], ["P", "2b", 0, 0.5, 0.2475]], "relaxed_in": "r²SCAN", "starting_structure": "a calculated one from the Alexandria database"}, "ground_state": {"method": "r²SCAN", "program": "our DFT code", "energy_above_hull_meV_per_atom": 102, "magnetic_order": "none"}, "run_times": {"this_property": ["Our DFT code, r²SCAN single point with Bader charges (4 atoms, 2,560 k-points): 31 s on 4 vCPUs (AMD EPYC)."]}}